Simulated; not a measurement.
{"formula": "Th3P4", "space_group": "I-43d", "property": "band gap under pressure", "method": {"name": "r²SCAN, from cells of slightly less and more volume with the shape and atoms relaxed, at 0 K", "program": "dft", "known_error": "In our tests of r²SCAN on nine mostly stiff crystals without moments, the gap's dE/d ln V was on average 1.0 eV from the measured one and its dE/dP 7 meV per GPa, though a soft crystal's error per GPa can be many times that."}, "notes": ["The slopes leave out spin–orbit coupling, which can change them.", "The remaining notes are on the crystal's structure and ground state.", "With spin–orbit coupling a gap in r²SCAN is usually too narrow, so it needn't be nearer the real one than the gap without."], "caution": "Some of these results are doubtful; see the notes after them.", "structure": {"cell": {"a": 8.674}, "sites": [["Th", "12a", 0.375, 0, 0.25], ["P", "16c", 0.078, 0.078, 0.078]], "relaxed_in": "r²SCAN", "starting_structure": "a measured one from the Crystallography Open Database"}, "values": {"gap_slope_with_pressure_meV_per_GPa": -19.3, "gap_slope_with_log_volume_eV": 2.13, "least_direct_gap_slope_with_log_volume_eV": 0.42, "hydrostatic_bulk_modulus_GPa": 111}, "measured": ["Measured: bulk modulus 126 GPa."], "ground_state": {"method": "r²SCAN", "program": "dft", "energy_above_hull_meV_per_atom": 0, "band_gap_eV": 0.53, "band_gap_with_spin_orbit_eV": 0.43, "magnetic_order": "none"}, "notes_on_the_results": {"notes": ["With 2% less and more volume (steps of 0.02 in ln V), and the shape and atoms relaxed, the pressure changes by +2.30 and −2.12 GPa, which is a bulk modulus of 111 GPa.", "The r²SCAN gap changes by −44 meV when squeezed and by +41 meV when stretched, so dE/d ln V is 2.13 eV and dE/dP is −19.3 meV per GPa.", "The least direct gap changes by −10 meV when squeezed and by +7 meV when stretched, so its dE/d ln V is 0.42 eV and its dE/dP is −3.8 meV per GPa.", "A slope of under 1 eV in the volume is within the method's error, so even its sign is unsure.", "The remaining notes are on the crystal's structure and ground state.", "At its size, the gap in r²SCAN is typically 20 to 40% too narrow, by our tests, and can be under half the real one."]}, "run_times": {"this_property": ["r²SCAN relaxation in a fixed cell, 3 runs (14 atoms, 5×5×5 k-mesh): from 8 s (1 step) to 13 s (3 steps) on 16 vCPUs (AMD EPYC), summing to 30 s.", "r²SCAN single point with band energies, 3 runs (14 atoms, bands at 10 k-points): from 17 s (5×5×5 k-mesh) to 24 s (4×4×4 k-mesh) on 4 vCPUs (AMD EPYC), summing to 62 s.", "Together these used 12 vCPU-minutes."]}}